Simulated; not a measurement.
{"formula": "RuSb2", "space_group": "Pnnm", "property": "relaxed structure and ground state", "method": {"name": "optB86b-vdW", "program": "VASP 6.6.1", "in_general": "The crystal is relaxed with density functional theory in VASP, a plane-wave PAW code, using optB86b-vdW, a nonlocal van der Waals functional, with spin. DFT starts from a learned potential's guess (PET-MAD or PET-OMat) where that lies near the starting structure, and from the starting structure too where the guess goes far. A few collinear magnetic orders are tried wherever a moment survives, and the relaxation keeps the starting symmetry unless such an order lowers it. All this is at 0 K, for perfectly ordered crystals, without zero-point energy, spin–orbit coupling or a Hubbard U. VASP gives the energies, forces and stresses, and our own optimiser moves the atoms and the cell, with the stress corrected for the finite cutoff."}, "structure": {"cell": {"a": 5.989, "b": 6.718, "c": 3.207}, "sites": [["Ru", "2a", 0, 0, 0], ["Sb", "4g", 0.182, 0.3575, 0]], "relaxed_in": "optB86b-vdW", "starting_structure": "a measured one from the Crystallography Open Database", "before_relaxation": {"space_group": "Pnnm", "cell": {"a": 5.951, "b": 6.674, "c": 3.179}, "sites": [["Ru", "2a", 0, 0, 0], ["Sb", "4g", 0.1812, 0.359, 0]]}}, "values": {"volume_Å3_per_atom": 21.51, "density_g_per_cm3": 8.87, "formation_energy_eV_per_atom": -0.212, "band_gap_eV": 0.0, "magnetic_order": "none"}, "measured": ["Measured at an unlisted temperature: a = 5.951 Å, b = 6.674 Å and c = 3.179 Å (Acta Chemica Scandinavica A 31, 253, 1977; COD 9009915). The relaxed volume is 2.2% larger. In the measured cell, the relaxed fractional coordinates put every atom within 0.02 Å of its measured place."], "notes_on_the_results": {"notes": ["Relaxed RuSb₂: space group Pnnm, 6 atoms in the primitive cell, 21.51 Å³ per atom, 8.87 g/cm³", "Neighbours: Ru has 6 Sb (2 at 2.64 and 4 at 2.67 Å) and 2 Ru at 3.21 Å. Sb has 3 Ru (1 at 2.64 and 2 at 2.67 Å) and 3 Sb (1 at 2.90 and 2 at 3.21 Å).", "Formation energy: −0.212 eV per atom, from hcp Ru (space group P6_3/mmc) and rhombohedral Sb (space group R-3m).", "Magnetism: no moments. No lower state came from starting with parallel spins.", "Band gap (optB86b-vdW): none, or under 0.05 eV, as the valence and conduction bands touch or nearly do. They are at most 0.04 eV apart, and the search goes no further. The density of states at the Fermi level, averaged over about 0.1 eV, is 0.03 per eV per atom."]}, "run_times": {"this_calculation": ["VASP, optB86b-vdW single point, 5 runs (6 atoms): from 28 s (192 k-points) to 74 s (360 k-points) on 16 vCPUs, summing to 4.1 min.", "The learned potential PET-OMat, finite-difference Hessian to precondition DFT's relaxation (6 atoms): 8 s on 4 vCPUs (Intel Xeon).", "VASP, optB86b-vdW relaxation (6 atoms, 160 k-points, 3 steps): 2.4 min on 16 vCPUs (AMD EPYC).", "VASP, optB86b-vdW single point with band energies (6 atoms, 168 k-points, bands at 736 k-points): 7.4 min on 16 vCPUs (Intel Xeon).", "Together these used 3.7 vCPU-hours."]}}